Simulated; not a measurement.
{"formula": "TaRh3", "space_group": "Pm-3m", "property": "core-level shift in X-ray photoemission", "of": {"line": "Rh 3d", "reference": "rhodium, in space group 225"}, "method": {"name": "r²SCAN without spin–orbit coupling, with a core electron lifted to the Fermi level on one atom in a supercell of 32 atoms, and the valence electrons relaxed (ΔSCF). Our own script subtracts the reference crystal's result", "program": "VASP 6.6.1", "known_error": "In our tests on 43 lines of metals it missed the measured shifts by 0.3 eV on average, and Pd's and Pt's in intermetallics were about 0.6 too high."}, "notes": ["A positive shift is a higher binding energy than the reference's. The initial-state part is from the level's depth in the ground state, and the screening part is positive where the hole is screened less well than in the reference. Satellites, vibrations and surfaces are left out.", "The level's depth is from the crystal's own cell, and the screening part from two runs of the supercell with the same settings, with the hole and without. There the hole's atom is a species of its own, and the others may have softer PAW files.", "The reference was calculated at its measured structure."], "structure": {"cell": {"a": 3.864}, "sites": [["Ta", "1a", 0, 0, 0], ["Rh", "3c", 0, 0.5, 0.5]], "relaxed_in": "r²SCAN", "starting_structure": "a measured one from the Crystallography Open Database"}, "values": {"binding_energy_from_the_fermi_level_eV": 307.2, "binding_energy_shift_eV": 0.0, "initial_state_part_eV": -0.2, "screening_part_eV": 0.2, "counted_from": "the Fermi level", "reference_counted_from": "the Fermi level"}, "ground_state": {"method": "r²SCAN", "program": "our DFT code", "energy_above_hull_meV_per_atom": 0, "magnetic_order": "none"}, "run_times": {"this_property": ["VASP, r²SCAN ground state with its core levels, 2 runs: 19 s (1 atom, 25×25×25 k-mesh) and 34 s (4 atoms, 3,456 k-points) on 16 vCPUs (AMD EPYC).", "VASP, r²SCAN ΔSCF core-level binding energy from a ground state and a core-hole run, 2 runs: 6.7 min (32 atoms, 54 k-points) and 7.0 min (27 atoms, 4×4×4 k-mesh) on 16 vCPUs (AMD EPYC).", "Together these used 3.9 vCPU-hours.", "Its runs, timed or not, include those on its reference."]}}